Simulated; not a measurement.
{"formula": "LaHfPt2Al", "space_group": "I-4m2", "property": "Bader charges", "method": {"name": "r²SCAN, with Bader's analysis of the density", "program": "our DFT code", "known_error": "In our tests on over 100 crystals, our DFT code's and VASP's mean charges of an element differed by 0.01 e in the median, and by about 0.3 e at most, in perchlorates, where our DFT code's match a calculation with all the electrons."}, "notes": ["A Bader charge is not an oxidation state: in a salt it's usually smaller, and in an alloy it also counts how the atoms share the space.", "Our own script averages the atoms' charges, and gives any maximum of the density on a bond between two like atoms of a non-metal or metalloid to those atoms.", "Electrons between the atoms, as in an electride, count as an atom's unless the density has a maximum there.", "The values leave out spin–orbit coupling."], "values": {"mean_charges_e": {"La": 1.61, "Hf": 1.58, "Pt": -2.37, "Al": 1.54}, "mean_basin_volumes_Å3": {"La": 21.8, "Hf": 14.8, "Pt": 30.3, "Al": 9.2}}, "structure": {"cell": {"a": 4.252, "c": 11.783}, "sites": [["La", "2a", 0, 0, 0], ["Hf", "2c", 0, 0.5, 0.25], ["Pt", "4e", 0, 0, 0.3849], ["Al", "2d", 0, 0.5, 0.75]], "relaxed_in": "r²SCAN", "starting_structure": "a calculated one from the Alexandria database"}, "ground_state": {"method": "r²SCAN", "program": "our DFT code", "energy_above_hull_meV_per_atom": 59, "magnetic_order": "none"}, "run_times": {"this_property": ["Our DFT code, r²SCAN single point with Bader charges (5 atoms, 864 k-points): 29 s on 4 vCPUs (AMD EPYC)."]}}